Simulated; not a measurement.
{"material": "amorphous SiO₂/largely crystalline HfO₂ with an oxide layer of 75% Sm and 25% Al", "family": "dipole layers between amorphous silica and largely crystalline hafnia", "design": {"dopant": "Sm", "codopant": "Al", "share": 25}, "added_cations_1e14_per_cm2": {"Al": 1.81, "Sm": 5.44}, "method": "Learned potentials made this structure. NEP89 quenched the two films, and PET-MAD relaxed them, and then, with every mass set to 25 u, melted the middle of the stack at 5000 K, held it at 3200 K for 4.5 ps, cooled it to 1400 K in 9 ps and then to 100 K, and relaxed it. r²SCAN in our DFT code at 500 eV (PAW, Γ point, dipole correction) then relaxed it for up to 12 steps, towards 0.12 eV/Å. Atoms tagged 0 stayed where the potentials put them, and those tagged 2 moved as one body. The undoped stacks' and crystalline oxides' values were calculated beforehand in our DFT code, with the same PAW files. A threshold shift is the vacuum step of a blank, which is the same stack with a layer of HfO₂, less this stack's. The learned potential is poor for open 4f shells, so it melted Y in place of Sm, and only the DFT relaxation tells the two apart. There Sm is trivalent, with its 4f electrons held in the core, so their levels are left out of the gap.", "check_against_measurements": "This method missed its check: for six elements, differences between mean shifts were 0.32 V off, where 0.25 was allowed and predicting no change gives 0.44. That supports a large change's direction, and not its size. The other quantities are unchecked. Measured with Al alone, in other stacks: +40 mV for each 10¹⁴/cm² (Suarez-Segovia et al., IEEE Electron Device Letters), and +0.12 V for 0.56 nm of its oxide (Zheng et al., IEEE Transactions on Electron Devices, 2022). No measured shift was compared for Sm.", "limits": "There is no silicon channel, gate metal or fixed charge, and the layer was put at the interface by hand. The potentials have no explicit long-range electrostatics. PET-MAD's energies favour large dipoles more than r²SCAN's do, so it probably exaggerates differences between layers. The slab's free faces can set its gap. The melt's height is fixed by an assumed volume for each oxide, which the added thickness mostly repeats.", "note": "This is one small glass. Its step scatters from glass to glass by 0.6 to 1.2 V, depending on the layer, so only the mean of many is a prediction. A state's shares are as our DFT code divides it among the atoms, and another division would give other shares.", "caution": "Some of these results are doubtful; see the notes after them.", "zero_of_the_shifts": "The blank only adds HfO₂ to HfO₂, which should shift nothing, yet its vacuum step lies 0.26 ± 0.05 V from that of the stack with no layer, for an unknown cause. So the zero of these shifts is unsure by about that much, and those from the blank were mostly more negative than the measured ones.", "threshold_shift_of_all_cells_V": {"mean": -0.41, "standard_error": 0.08, "cells": 128, "mean_from_the_stack_with_no_layer": -0.145}, "r2SCAN": {"vacuum_step_hafnia_less_silica_eV": -1.497, "slab_gap_eV": 4.202, "highest_filled_state_shares": {"Si": 0.0, "O": 0.96, "Hf": 0.04, "Al": 0.0, "Sm": 0.0}, "lowest_empty_state_shares": {"Si": 0.01, "O": 0.53, "Hf": 0.34, "Al": 0.01, "Sm": 0.12}, "threshold_shift_V": -0.344, "largest_force_left_eV_per_angstrom": 0.113, "dopants": {"Al": {"effective_coordination_number": 4.3, "oxygen_bond_angstrom": 1.796, "share_of_its_oxygens_on_Si": 0.78, "share_of_its_oxygens_on_Hf": 0.11}, "Sm": {"effective_coordination_number": 5.83, "oxygen_bond_angstrom": 2.338, "share_of_its_oxygens_on_Si": 0.54, "share_of_its_oxygens_on_Hf": 0.54}}, "Si_O_Si_bridges": 41, "oxygens_on_one_Si": 15, "O_O_bonds": 0}, "structure_from_the_learned_potentials": {"cell_angstrom": [10.5, 10.5, 29.0], "elements": "Si O O O O Si Si O O O Si O Si O O Si Si O Si Si O O O O O O O Si O O Si O O O O O O O Si O Si Si O O Si O Si O O O O Si O O O O Si O O O Si O O Si O O Si O O Si Si Si O O O O Hf O O Hf Hf O O O O O Hf O O O O O Hf O O O Hf O O O O O O Hf O O Hf Hf Hf O O O O O Hf O O Hf Hf Hf O O Hf O O Hf O O O O Hf Hf O O Hf O Hf O Hf Hf O Hf Hf O O O Al O O O O Sm O Sm Sm O O Sm O Al Sm O O Sm", "tags": "11111010010010001101010101001101001111001001101010010010000111100101101111211121121112111212112221221111212212122111111222222121212211222212222211111111111111111111", "positions_angstrom": [[0.035, 9.956, 16.882], [4.572, 0.261, 12.045], [0.807, 8.591, 11.611], [7.211, 1.08, 13.2], [8.415, 5.011, 12.577], [1.683, 9.349, 5.9], [9.289, 6.665, 9.604], [3.358, 4.165, 8.495], [4.925, 0.256, 5.657], [8.916, 7.66, 10.865], [9.61, 0.079, 6.084], [5.833, 0.377, 8.124], [5.868, 3.777, 11.876], [0.012, 7.313, 8.776], [5.95, 8.423, 5.328], [5.747, 9.278, 8.394], [7.95, 2.265, 10.041], [2.158, 2.89, 12.11], [7.364, 8.308, 6.172], [7.98, 1.503, 14.635], [2.105, 6.207, 7.743], [0.335, 4.506, 12.407], [8.967, 1.576, 5.906], [9.082, 9.9, 12.289], [4.511, 8.769, 7.448], [5.603, 9.008, 9.954], [7.072, 8.589, 7.755], [4.584, 9.181, 5.854], [7.602, 0.772, 10.617], [4.62, 2.777, 12.007], [1.116, 0.447, 8.205], [5.499, 5.374, 11.642], [8.209, 4.13, 6.596], [3.106, 8.949, 5.176], [9.8, 7.682, 13.502], [2.922, 5.538, 12.312], [6.78, 3.299, 10.596], [3.251, 9.07, 10.768], [8.014, 2.541, 6.828], [8.266, 6.064, 8.496], [9.775, 8.432, 12.054], [0.682, 6.831, 7.371], [0.907, 7.991, 6.293], [6.546, 9.203, 12.228], [4.826, 9.24, 11.398], [1.533, 2.036, 8.19], [7.559, 10.462, 12.031], [8.243, 2.182, 8.4], [1.681, 4.854, 10.193], [2.145, 10.183, 7.211], [6.48, 2.259, 6.42], [1.814, 9.712, 10.999], [10.131, 0.107, 7.641], [10.202, 5.732, 6.715], [6.306, 3.753, 13.448], [7.892, 6.78, 6.003], [8.597, 5.654, 6.946], [3.987, 2.076, 7.23], [8.492, 9.428, 5.764], [9.712, 5.277, 10.246], [1.86, 4.42, 11.745], [3.728, 6.4, 9.921], [9.234, 2.851, 10.925], [5.31, 1.259, 6.861], [0.48, 10.253, 5.206], [3.487, 1.802, 9.756], [3.064, 2.584, 8.428], [1.134, 10.277, 9.657], [4.697, 7.662, 12.17], [2.675, 5.5, 9.063], [4.129, 6.28, 11.489], [9.408, 4.38, 11.505], [2.73, 1.179, 17.383], [6.043, 5.479, 17.273], [2.063, 9.164, 22.01], [4.367, 3.36, 15.605], [4.781, 7.012, 16.603], [0.627, 0.32, 15.644], [9.061, 9.164, 22.008], [2.048, 0.463, 19.305], [5.462, 9.028, 19.077], [3.813, 8.838, 23.822], [6.854, 2.326, 15.479], [4.94, 7.133, 18.874], [0.313, 10.256, 20.197], [2.058, 1.191, 21.808], [9.068, 4.533, 19.574], [9.379, 5.686, 18.02], [3.703, 4.849, 20.156], [5.562, 3.912, 22.008], [8.643, 2.708, 19.158], [9.063, 3.916, 22.012], [5.496, 5.211, 19.347], [4.381, 8.96, 17.189], [3.812, 1.145, 23.763], [0.311, 6.397, 23.773], [3.814, 10.277, 22.292], [3.466, 2.071, 19.741], [7.312, 6.396, 23.768], [2.063, 3.916, 22.007], [9.958, 8.513, 16.308], [0.808, 2.055, 19.386], [3.953, 10.12, 20.026], [5.424, 1.564, 19.659], [0.315, 3.586, 23.822], [3.02, 6.396, 16.759], [5.562, 7.692, 23.398], [0.311, 10.279, 22.293], [6.441, 9.918, 16.335], [7.311, 3.586, 23.824], [0.477, 4.853, 20.122], [0.311, 8.84, 23.822], [9.06, 1.192, 21.812], [9.429, 0.123, 17.831], [6.144, 4.343, 15.44], [1.121, 3.384, 15.059], [7.045, 8.575, 17.879], [9.16, 0.866, 19.64], [2.1, 3.552, 19.797], [9.061, 7.692, 23.399], [9.063, 6.443, 21.814], [3.813, 6.396, 23.77], [5.561, 2.44, 23.398], [5.56, 1.191, 21.812], [0.312, 1.146, 23.765], [2.587, 2.869, 16.26], [7.31, 8.837, 23.823], [1.932, 0.472, 12.014], [5.56, 6.439, 21.815], [0.27, 6.2, 15.603], [9.062, 2.441, 23.398], [2.061, 7.693, 23.402], [5.752, 0.416, 18.05], [7.312, 5.242, 20.176], [0.312, 5.031, 22.299], [5.563, 9.162, 22.006], [3.813, 5.03, 22.297], [7.313, 1.145, 23.769], [2.879, 10.101, 15.969], [7.312, 5.028, 22.296], [2.061, 6.443, 21.817], [2.062, 2.441, 23.394], [7.313, 10.279, 22.295], [3.812, 3.587, 23.822], [6.603, 8.06, 15.405], [4.887, 10.371, 15.19], [3.352, 1.606, 11.437], [2.023, 4.075, 17.842], [9.29, 2.345, 14.258], [7.871, 5.498, 15.201], [5.178, 6.01, 14.77], [8.242, 7.057, 16.748], [8.081, 0.098, 15.414], [6.644, 6.949, 13.452], [1.156, 6.066, 17.598], [2.851, 1.314, 14.723], [5.78, 3.284, 18.919], [9.776, 4.618, 14.45], [1.987, 8.621, 14.976], [0.434, 7.822, 14.908], [0.893, 1.563, 13.746], [1.432, 9.572, 17.738], [7.227, 0.092, 20.132], [4.99, 1.691, 13.983]]}, "structure_after_r2SCAN": {"cell_angstrom": [10.5, 10.5, 29.0], "elements": "Si O O O O Si Si O O O Si O Si O O Si Si O Si Si O O O O O O O Si O O Si O O O O O O O Si O Si Si O O Si O Si O O O O Si O O O O Si O O O Si O O Si O O Si O O Si Si Si O O O O Hf O O Hf Hf O O O O O Hf O O O O O Hf O O O Hf O O O O O O Hf O O Hf Hf Hf O O O O O Hf O O Hf Hf Hf O O Hf O O Hf O O O O Hf Hf O O Hf O Hf O Hf Hf O Hf Hf O O O Al O O O O Sm O Sm Sm O O Sm O Al Sm O O Sm", "tags": "11111010010010001101010101001101001111001001101010010010000111100101101111211121121112111212112221221111212212122111111222222121212211222212222211111111111111111111", "positions_angstrom": [[0.244, 9.773, 16.829], [4.666, 0.196, 11.969], [0.906, 8.498, 11.54], [7.359, 0.99, 13.14], [8.488, 5.012, 12.49], [1.683, 9.349, 5.9], [9.315, 6.613, 9.594], [3.358, 4.165, 8.495], [4.925, 0.256, 5.657], [8.968, 7.555, 10.9], [9.61, 0.079, 6.084], [5.833, 0.377, 8.124], [5.931, 3.729, 11.819], [0.012, 7.313, 8.776], [5.95, 8.423, 5.328], [5.747, 9.278, 8.394], [8.005, 2.212, 10.028], [2.233, 2.815, 12.037], [7.364, 8.308, 6.172], [8.097, 1.377, 14.591], [2.105, 6.207, 7.743], [0.402, 4.437, 12.342], [8.967, 1.576, 5.906], [9.202, 9.813, 12.252], [4.511, 8.769, 7.448], [5.682, 8.935, 9.935], [7.072, 8.589, 7.755], [4.584, 9.181, 5.854], [7.698, 0.701, 10.574], [4.684, 2.738, 11.914], [1.116, 0.447, 8.205], [5.557, 5.323, 11.571], [8.209, 4.13, 6.596], [3.106, 8.949, 5.176], [9.95, 7.586, 13.472], [2.998, 5.452, 12.299], [6.846, 3.255, 10.55], [3.337, 9.004, 10.676], [8.014, 2.541, 6.828], [8.266, 6.064, 8.496], [9.89, 8.341, 12.029], [0.682, 6.831, 7.371], [0.907, 7.991, 6.293], [6.645, 9.128, 12.173], [4.9, 9.166, 11.361], [1.533, 2.036, 8.19], [7.672, 10.368, 11.974], [8.243, 2.182, 8.4], [1.7, 4.843, 10.187], [2.145, 10.183, 7.211], [6.48, 2.259, 6.42], [1.9, 9.629, 10.918], [10.131, 0.107, 7.641], [10.202, 5.732, 6.715], [6.411, 3.692, 13.372], [7.892, 6.78, 6.003], [8.597, 5.654, 6.946], [3.987, 2.076, 7.23], [8.492, 9.428, 5.764], [9.764, 5.195, 10.156], [1.933, 4.348, 11.711], [3.747, 6.376, 9.915], [9.29, 2.792, 10.911], [5.31, 1.259, 6.861], [0.48, 10.253, 5.206], [3.52, 1.754, 9.706], [3.064, 2.584, 8.428], [1.149, 10.232, 9.633], [4.745, 7.61, 12.14], [2.675, 5.5, 9.063], [4.179, 6.231, 11.469], [9.476, 4.334, 11.445], [2.893, 0.997, 17.33], [6.231, 5.355, 17.212], [2.283, 8.918, 21.887], [4.491, 3.253, 15.575], [4.975, 6.891, 16.53], [0.821, 0.17, 15.627], [9.281, 8.918, 21.886], [2.261, 0.268, 19.233], [5.681, 8.888, 19.042], [4.033, 8.592, 23.7], [6.973, 2.214, 15.414], [5.157, 6.996, 18.82], [0.524, 10.013, 20.086], [2.279, 0.946, 21.686], [9.274, 4.247, 19.454], [9.568, 5.312, 17.854], [3.912, 4.66, 20.043], [5.782, 3.667, 21.886], [8.761, 2.434, 19.091], [9.283, 3.67, 21.889], [5.708, 5.072, 19.27], [4.554, 8.823, 17.15], [4.032, 0.899, 23.64], [0.531, 6.151, 23.65], [4.034, 10.031, 22.169], [3.684, 1.894, 19.652], [7.532, 6.15, 23.645], [2.283, 3.67, 21.884], [10.165, 8.363, 16.23], [0.995, 1.859, 19.33], [4.126, 9.928, 19.95], [5.638, 1.439, 19.55], [0.535, 3.34, 23.699], [3.235, 6.234, 16.678], [5.782, 7.446, 23.276], [0.531, 10.033, 22.17], [6.577, 9.766, 16.26], [7.531, 3.34, 23.701], [0.672, 4.652, 20.017], [0.531, 8.594, 23.699], [9.28, 0.946, 21.689], [9.615, -0.074, 17.744], [6.263, 4.23, 15.402], [1.295, 3.239, 14.99], [7.227, 8.466, 17.823], [9.351, 0.62, 19.55], [2.306, 3.359, 19.681], [9.281, 7.446, 23.276], [9.283, 6.198, 21.692], [4.034, 6.15, 23.648], [5.782, 2.195, 23.275], [5.78, 0.945, 21.689], [0.532, 0.9, 23.642], [2.729, 2.71, 16.2], [7.53, 8.591, 23.7], [2.063, 0.377, 11.93], [5.78, 6.193, 21.692], [0.508, 6.099, 15.578], [9.282, 2.195, 23.275], [2.281, 7.447, 23.28], [5.915, 0.285, 17.968], [7.546, 5.005, 20.058], [0.532, 4.785, 22.177], [5.783, 8.917, 21.884], [4.033, 4.784, 22.174], [7.533, 0.899, 23.646], [3.072, 9.945, 15.902], [7.533, 4.782, 22.174], [2.281, 6.198, 21.695], [2.282, 2.195, 23.272], [7.533, 10.033, 22.172], [4.032, 3.341, 23.7], [6.728, 7.921, 15.364], [5.029, 10.191, 15.108], [3.436, 1.54, 11.377], [2.201, 3.928, 17.768], [9.4, 2.222, 14.25], [7.975, 5.378, 15.116], [5.316, 5.868, 14.715], [8.423, 6.898, 16.718], [8.214, -0.035, 15.347], [6.865, 6.764, 13.316], [1.378, 6.042, 17.671], [2.99, 1.167, 14.695], [5.95, 3.15, 18.779], [9.942, 4.5, 14.455], [2.185, 8.495, 14.866], [0.642, 7.689, 14.838], [0.973, 1.382, 13.672], [1.626, 9.347, 17.679], [7.42, -0.174, 20.024], [5.111, 1.592, 13.91]]}, "notes_on_the_results": {"known_limit": "Where our DFT code holds a lanthanide's 4f shell in the core, it uses pslibrary's PAW files with an added f projector. That projector was set by agreement with VASP, so a repeat in VASP isn't wholly independent. "}, "run_times": ["melt and quench of 2 cells with the learned potential PET-MAD, 64 runs (164 atoms): 2,030 to 4,439 s each on 4 vCPUs (AMD EPYC, Intel Xeon).", "r²SCAN relaxation in our DFT code, 128 runs (164 atoms): 111 to 1,265 s each on 16 vCPUs (AMD EPYC, Intel Xeon).", "HSE06 single point in our DFT code, 4 runs (164 atoms): 467 to 897 s each on 16 vCPUs (AMD EPYC, Intel Xeon)."]}